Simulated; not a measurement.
{"formula": "Pt5CuAg2", "space_group": "I4/mmm", "property": "Bader charges", "method": {"name": "r²SCAN, with Bader's analysis of the density", "program": "our DFT code", "known_error": "In our tests on over 100 crystals, our DFT code's and VASP's mean charges of an element differed by 0.01 e in the median, and by about 0.3 e at most, in perchlorates, where our DFT code's match a calculation with all the electrons."}, "notes": ["Sites are numbered by element in the order of the structure's list, and are given only where an element's atoms differ by 0.05 e or more.", "A Bader charge is not an oxidation state: in a salt it's usually smaller, and in an alloy it also counts how the atoms share the space.", "Our own script averages the atoms' charges, and gives any maximum of the density on a bond between two like atoms of a non-metal or metalloid to those atoms.", "Electrons between the atoms, as in an electride, count as an atom's unless the density has a maximum there.", "The values leave out spin–orbit coupling."], "structure": {"cell": {"a": 3.91, "c": 16.008}, "sites": [["Pt", "2a", 0, 0, 0], ["Pt", "8g", 0, 0.5, 0.1169], ["Cu", "2b", 0, 0, 0.5], ["Ag", "4e", 0, 0, 0.2498]], "relaxed_in": "r²SCAN", "starting_structure": "a calculated one from the Alexandria database"}, "values": {"mean_charges_e": {"Pt": -0.19, "Cu": 0.51, "Ag": 0.23}, "charges_of_unlike_sites_e": {"Pt1": -0.07, "Pt2": -0.23}, "mean_basin_volumes_Å3": {"Pt": 16.6, "Cu": 9.8, "Ag": 14.7}}, "ground_state": {"method": "r²SCAN", "program": "our DFT code", "energy_above_hull_meV_per_atom": 53, "magnetic_order": "none"}, "run_times": {"this_property": ["Our DFT code, r²SCAN single point with Bader charges (8 atoms, 800 k-points): 40 s on 4 vCPUs (Intel Xeon)."]}}